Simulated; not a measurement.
{"formula": "SrTi(AsO4)2", "space_group": "C2/m", "property": "infrared spectrum", "method": {"name": "r²SCAN, from the harmonic vibrations at Γ and the Born charges", "program": "dft", "known_error": "In our tests of r²SCAN on 200 measured infrared and Raman lines of 41 crystals, half of the frequencies were within 1.6% and nine in ten within 7%, soft ones worst, but no intensity was compared with a measurement."}, "notes": ["By symmetry, the optical modes are 9Ag + 6Bg, seen in Raman spectra alone; and 7Au + 11Bu, seen in infrared spectra alone.", "Only a few kinds of bond are examined in naming a mode's motion, so it may also stretch others.", "The lines are at their harmonic, transverse frequencies, and a negative one is imaginary. Stability away from Γ wasn't calculated. Intensities are areas, averaged over directions and for a mole of the formula as it's written. A relative one has the largest as 100, and is null where symmetry forbids the line. Brackets give the direction of the field that is absorbed. Only the main shares of the kinetic energy are given.", "The remaining notes are on the crystal's structure and ground state.", "The gap in r²SCAN is typically 20 to 30% too narrow, by our tests."], "caution": "Some of these results are doubtful; see the notes after them.", "values": {"infrared_active_lines": 18, "strongest_line_cm-1": null, "as_calculated_for_the_unstable_structure": {"strongest_line_cm-1": 730, "its_intensity_km_per_mol": 2333, "total_intensity_km_per_mol": 11991, "highest_polar_longitudinal_frequency_cm-1": 959, "lines": [{"frequency_cm-1": -32, "symmetry": "Au (∥ b)", "relative_intensity": 8, "raman_active": false, "kinetic_energy": "Sr 51%, O 44%"}, {"frequency_cm-1": 99, "symmetry": "Bu (⊥ b)", "relative_intensity": 0, "raman_active": false, "kinetic_energy": "Sr 76%"}, {"frequency_cm-1": 126, "symmetry": "Bg", "relative_intensity": null, "raman_active": true, "kinetic_energy": "O 97%", "motion": "turns AsO₄ groups"}, {"frequency_cm-1": 128, "symmetry": "Ag", "relative_intensity": null, "raman_active": true, "kinetic_energy": "As 53%, O 47%", "motion": "shifts AsO₄ groups"}, {"frequency_cm-1": 132, "symmetry": "Au (∥ b)", "relative_intensity": 3, "raman_active": false, "kinetic_energy": "O 55%, Sr 25%, Ti 18%"}, {"frequency_cm-1": 143, "symmetry": "Bu (⊥ b)", "relative_intensity": 10, "raman_active": false, "kinetic_energy": "Sr 58%, O 24%"}, {"frequency_cm-1": 165, "symmetry": "Bg", "relative_intensity": null, "raman_active": true, "kinetic_energy": "As 51%, O 49%", "motion": "shifts AsO₄ groups"}, {"frequency_cm-1": 187, "symmetry": "Ag", "relative_intensity": null, "raman_active": true, "kinetic_energy": "As 55%, O 45%", "motion": "shifts AsO₄ groups"}, {"frequency_cm-1": 204, "symmetry": "Bu (⊥ b)", "relative_intensity": 7, "raman_active": false, "kinetic_energy": "O 73%, Sr 16%", "motion": "turns AsO₄ groups"}, {"frequency_cm-1": 215, "symmetry": "Au (∥ b)", "relative_intensity": 0, "raman_active": false, "kinetic_energy": "O 99%", "motion": "turns AsO₄ groups"}, {"frequency_cm-1": 252, "symmetry": "Bu (⊥ b)", "relative_intensity": 61, "raman_active": false, "kinetic_energy": "Ti 57%, O 30%"}, {"frequency_cm-1": 253, "symmetry": "Bg", "relative_intensity": null, "raman_active": true, "kinetic_energy": "O 100%", "motion": "turns AsO₄ groups"}, {"frequency_cm-1": 266, "symmetry": "Au (∥ b)", "relative_intensity": 75, "raman_active": false, "kinetic_energy": "O 62%, Ti 33%"}, {"frequency_cm-1": 310, "symmetry": "Ag", "relative_intensity": null, "raman_active": true, "kinetic_energy": "O 79%, As 21%", "motion": "bends AsO₄ groups"}, {"frequency_cm-1": 327, "symmetry": "Bu (⊥ b)", "relative_intensity": 6, "raman_active": false, "kinetic_energy": "O 95%", "motion": "bends AsO₄ groups"}, {"frequency_cm-1": 335, "symmetry": "Bu (⊥ b)", "relative_intensity": 12, "raman_active": false, "kinetic_energy": "O 54%, As 35%", "motion": "bends AsO₄ groups"}, {"frequency_cm-1": 342, "symmetry": "Au (∥ b)", "relative_intensity": 0, "raman_active": false, "kinetic_energy": "O 62%, Ti 20%, As 18%", "motion": "bends AsO₄ groups"}, {"frequency_cm-1": 380, "symmetry": "Ag", "relative_intensity": null, "raman_active": true, "kinetic_energy": "O 84%, As 16%", "motion": "bends AsO₄ groups"}, {"frequency_cm-1": 388, "symmetry": "Bg", "relative_intensity": null, "raman_active": true, "kinetic_energy": "O 78%, As 22%", "motion": "bends AsO₄ groups"}, {"frequency_cm-1": 392, "symmetry": "Ag", "relative_intensity": null, "raman_active": true, "kinetic_energy": "O 90%"}, {"frequency_cm-1": 409, "symmetry": "Bg", "relative_intensity": null, "raman_active": true, "kinetic_energy": "O 90%", "motion": "bends AsO₄ groups"}, {"frequency_cm-1": 439, "symmetry": "Au (∥ b)", "relative_intensity": 5, "raman_active": false, "kinetic_energy": "O 65%, As 18%, Ti 17%", "motion": "bends AsO₄ groups"}, {"frequency_cm-1": 441, "symmetry": "Bu (⊥ b)", "relative_intensity": 37, "raman_active": false, "kinetic_energy": "Ti 63%, O 35%", "motion": "stretches Ti–O"}, {"frequency_cm-1": 502, "symmetry": "Bu (⊥ b)", "relative_intensity": 30, "raman_active": false, "kinetic_energy": "O 58%, As 22%, Ti 20%", "motion": "bends AsO₄ groups"}, {"frequency_cm-1": 521, "symmetry": "Ag", "relative_intensity": null, "raman_active": true, "kinetic_energy": "O 89%", "motion": "bends AsO₄ groups"}, {"frequency_cm-1": 730, "symmetry": "Au (∥ b)", "relative_intensity": 100, "raman_active": false, "kinetic_energy": "O 82%, As 17%", "motion": "stretches As–O antisymmetrically"}, {"frequency_cm-1": 761, "symmetry": "Bg", "relative_intensity": null, "raman_active": true, "kinetic_energy": "O 86%", "motion": "stretches As–O antisymmetrically"}, {"frequency_cm-1": 772, "symmetry": "Bu (⊥ b)", "relative_intensity": 87, "raman_active": false, "kinetic_energy": "O 86%", "motion": "stretches As–O antisymmetrically"}, {"frequency_cm-1": 795, "symmetry": "Ag", "relative_intensity": null, "raman_active": true, "kinetic_energy": "O 88%", "motion": "stretches As–O antisymmetrically"}, {"frequency_cm-1": 858, "symmetry": "Bu (⊥ b)", "relative_intensity": 62, "raman_active": false, "kinetic_energy": "O 84%", "motion": "stretches As–O antisymmetrically"}, {"frequency_cm-1": 895, "symmetry": "Bu (⊥ b)", "relative_intensity": 11, "raman_active": false, "kinetic_energy": "O 92%", "motion": "stretches As–O"}, {"frequency_cm-1": 901, "symmetry": "Ag", "relative_intensity": null, "raman_active": true, "kinetic_energy": "O 94%", "motion": "stretches As–O"}, {"frequency_cm-1": 944, "symmetry": "Ag", "relative_intensity": null, "raman_active": true, "kinetic_energy": "O 84%, As 16%", "motion": "stretches As–O antisymmetrically"}]}}, "structure": {"cell": {"a": 8.223, "b": 5.46, "c": 7.42, "beta": 93.28}, "sites": [["Sr", "2a", 0, 0, 0], ["Ti", "2c", 0, 0, 0.5], ["As", "4i", 0.3685, 0, 0.7166], ["O", "4i", 0.2293, 0, 0.5412], ["O", "4i", 0.3012, 0, 0.9222], ["O", "8j", 0.0136, 0.2463, 0.3058]], "relaxed_in": "r²SCAN", "starting_structure": "a calculated one, made by putting other elements into a structure from the Materials Project or the Crystallography Open Database and relaxing it with the learned potential PET-OMat"}, "ground_state": {"method": "r²SCAN", "program": "dft", "energy_above_hull_meV_per_atom": 14, "magnetic_order": "none"}, "notes_on_the_results": {"notes": ["The second strongest line, at 772 cm⁻¹, is 87% as strong as the strongest, so a small error could make them change places. No line or strength counts as a value, since the structure is unstable.", "The Born charges, as means over directions and each element's atoms, are 2.62 for Sr, 5.68 for Ti, 4.09 for As and −2.06 for O. A line's dipole needn't follow from the mean Born charges, since their principal values run from 4.50 to 6.51 for Ti and from −4.37 to −1.05 for O.", "An imaginary frequency means that in r²SCAN the crystal would distort along that vibration. Moving the atoms along the vibration at 32i cm⁻¹ would lower the space group to C2."]}, "run_times": {"this_property": ["r²SCAN DFPT Γ-point phonons, permittivity and Born charges with their ground state (12 atoms, 96 k-points, further k-points of its own for the field's response): 32 s on 16 vCPUs (AMD EPYC)."]}}